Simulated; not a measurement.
{"material": "monolayer α-In₂Se₃ (octahedral In down) on Co(10-10)", "family": "contacts to monolayer semiconductors", "design": {"channel": "octa-down-In2Se3", "contact": "Co", "face": "(10-10)"}, "method": "r²SCAN+rVV10 with PAW at 420 eV and 0.1 eV of Gaussian smearing relaxes one sheet on a slab at least 6.5 Å thick, from a structure that the learned potential PET-MAD has chosen and relaxed. A metal's values are the mean of two thicknesses. The free sheet's band edges are HSE06's, with spin–orbit shifts from r²SCAN in VASP.", "check_against_measurements": {"summary": "Against published spectra of 18 monolayers on clean conductors (such as those of Bruix et al.), hole barriers were 0.20 eV off (root mean square, and 0.64 at worst), and the change from one channel to another 0.13 eV off, while three monolayer transistors' electron barriers (Xing et al. and Liu et al.) were 0.16 to 0.63 eV under the calculated ones. The change from one contact to another is much less sure: in those spectra it was 0.23 eV off, no better than predicting no change (0.20), and in devices, mostly of thicker flakes that were calculated as one sheet, it was 0.34 eV off against 0.42, a gain that rests on one laboratory's series, with only 5 of 14 large calculated changes measured at half their size or more. One more measured contact gave no result, as its relaxation didn't settle. A later comparison, with one spectrum each of MoSSe, WSSe, PtTe₂, phosphorene, arsenene and PbI₂ (such as that of Sakano et al.), was worse: their hole barriers were 0.38 eV off (0.73 for phosphorene), and a change of channel 0.41 eV, against 0.73 for predicting none. Beyond those, only the dichalcogenides of Mo and W, PtSe₂, InSe and GaSe were compared. The other properties, the metallic compounds and most of the other contacts weren't.", "properties": {"electron barrier": {"bar": "missed, with an error of 0.23 eV in a change of contact in spectra, against 0.20 for predicting no change, though it met the bar in devices and, over all the spectra, for a change of channel", "least_change_taken_as_resolved": "0.45 eV"}, "hole barrier": {"bar": "missed, with an error of 0.23 eV in a change of contact in spectra, against 0.20 for predicting no change, though it met the bar in devices and, over all the spectra, for a change of channel", "least_change_taken_as_resolved": "0.45 eV"}}, "failed": {"a barrier's change between two contacts, against spectra": "an error in a change of 0.23 eV, against a bar of 0.40 and 0.20 for predicting no change, though it beat that against devices"}}, "no_result": "The atoms were still rearranging after 9 steps of relaxation.", "run_times": ["starting structure from the learned potential PET-MAD, 2 runs (149 to 175 atoms): 189 to 264 s each on 16 vCPUs (AMD EPYC).", "r²SCAN+rVV10 relaxation in our DFT code, 4 runs (149 to 175 atoms): 5,659 to 6,343 s each on 60 vCPUs (AMD EPYC).", "r²SCAN+rVV10 single point in our DFT code (149 atoms): 1,984 s on 60 vCPUs (AMD EPYC).", "r²SCAN+rVV10 single points on the whole and its two parts in our DFT code (149 atoms): 2,361 s on 60 vCPUs (AMD EPYC)."]}